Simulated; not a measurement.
{"formula": "PtC10N2H10Cl4", "space_group": "C2/m", "property": "effective masses", "method": {"name": "r²SCAN+rVV10 without spin–orbit coupling or phonons, as the bare bands' conductivity masses, averaged over each edge's carriers at 300 K", "program": "The DFT code and BoltzTraP2 26.3.1"}, "notes": ["A carrier's mass is the harmonic mean over directions.", "The distance to the next band is the least at one k-point, among the states within 0.1 eV of the edge.", "Spin–orbit coupling on its heavy atoms can change the masses markedly.", "Values are capped at 50 mₑ. A heavier mass is only rough, and the interpolation's noise can make it far too light.", "Coordinates of k are in the reciprocal axes of the conventional cell.", "The remaining notes are on the crystal's structure and ground state.", "With spin–orbit coupling a gap in r²SCAN+rVV10 is usually too narrow, so it needn't be nearer the real one than the gap without."], "caution": "Some of these results are doubtful; see the notes after them.", "values": {"electron_mass_mₑ": 3.4, "electron_masses_by_direction_mₑ": {"at 8° from c": 1.9, "along b": 5.6, "at 8° from the normal to the bc plane": 6.0}, "electron_density_of_states_mass_mₑ": 5.3, "effective_density_of_conduction_states_at_300_K_per_cm3": 3.1e+20, "conduction_bottom_at": "near k = (0.33, 0.04, −0.49)", "distance_to_the_next_conduction_band_eV": 1.46, "hole_mass_mₑ": 15, "hole_masses_by_direction_mₑ": {"at 4° from c": 6.2, "at 4° from the normal to the bc plane": "over 50", "along b": "over 50"}, "hole_density_of_states_mass_mₑ": 20, "effective_density_of_valence_states_at_300_K_per_cm3": 2.3e+21, "valence_top_at": "near k = (0.43, 0, 0.03)", "distance_to_the_next_valence_band_eV": 0.0}, "structure": {"cell": {"a": 10.11, "b": 11.696, "c": 6.72, "beta": 129.63}, "sites": [["N", "4i", 0.2853, 0, 0.8401], ["H", "4i", 0.2193, 0, 0.6436], ["H", "8j", 0.0542, 0.315, 0.6833], ["H", "8j", 0.208, 0.3236, 0.1532], ["Pt", "2a", 0, 0, 0], ["C", "4i", 0.4557, 0, 0.3607], ["C", "8j", 0.0879, 0.3975, 0.7759], ["C", "8j", 0.1739, 0.3996, 0.0373], ["Cl", "8j", 0.1131, 0.1394, 0.3129]], "relaxed_in": "r²SCAN+rVV10", "starting_structure": "a measured one from the Crystallography Open Database"}, "ground_state": {"method": "r²SCAN+rVV10", "program": "dft", "energy_above_hull_meV_per_atom": 188, "magnetic_order": "none"}, "notes_on_the_results": {"notes": ["Holes, whose edge lies at a point near k = (0.43, 0, 0.03): 6.16 mₑ at 4° from c, 50 at 4° from the normal to the bc plane and 70 along b, with a harmonic mean of 15.3. Their density-of-states mass, with all bands and valleys, is 20.1 mₑ. At the edge's own wavevector, the next band lies 0.13 eV lower. Among the states within 0.1 eV of the edge, that vertical distance falls to zero.", "The gap of these bands, 1.00 eV, is well under HSE06's with spin–orbit coupling, 1.74, so their edges may be other states than the real ones, or have other shapes.", "A check of the slopes at some points suggests that the interpolation makes the holes about 10% too heavy.", "The remaining notes are on the crystal's structure and ground state.", "In our tests on crystals of molecules, so narrow a gap in r²SCAN+rVV10 was typically 25 to 40% narrower than HSE06's."], "on_the_method": {"known_error": "We have no test on crystals of molecules or on bands as narrow as its electrons' and holes', whose masses depend strongly on the functional, and whose real carriers often hop as small polarons."}}, "run_times": {"this_property": ["r²SCAN+rVV10 single point with band energies, 4 runs (27 atoms, 36 k-points): from 8 s (bands at 56 k-points) to 18 s (bands at 320 k-points) on 16 vCPUs (AMD EPYC), summing to 57 s.", "r²SCAN+rVV10 single point with band energies (27 atoms, 36 k-points, bands at 2 k-points): 11 s on 4 vCPUs (AMD EPYC).", "BoltzTraP2, band interpolation and Boltzmann transport (27 atoms, 5 bands, 300 irreducible k-points): 5 s on 4 vCPUs (AMD EPYC).", "Together these used 16 vCPU-minutes."]}}